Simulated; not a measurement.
{"material": "amorphous Hf₄₃Zr₃₉Ta₁₈ oxide", "family": "amorphous high-κ oxides", "design": {"base": "Hf", "second": "Ta", "second_percent": 18, "third": "Zr", "third_percent": 39, "fourth": null, "fourth_percent": 0, "nitrogen": 0}, "nominal_atomic_percent": {"Hf": 13.92, "O": 67.64, "Ta": 5.83, "Zr": 12.62}, "method": "The learned potential PET-MAD-S 1.6 cooled 6 melts of about 101 atoms (starting temperature 4200 to 4400 K) at 93 to 270 K/ps, with its pressure corrected to DFT's, to 45% of their starting temperature, and then to 300 K in a few ps. r²SCAN+rVV10 then relaxed each glass's atoms and volume at 0 K. Springs kept the hot anions from pairing. So fast a quench leaves more disorder than a real glass has, and the composition may really crystallise or unmix. VASP then calculated the cells in r²SCAN+rVV10 at one k-point, without spin. A cell counts as relaxed if no force is over 0.15 eV/Å. A learned potential proposes how the ions follow a strain or a field, and directions in which it slides are pinned. That can leave one cell's modulus a fifth too high. The moduli are Voigt's averages, an upper bound. Neighbours are counted within 1.32 times the cation's usual distance to its three nearest anions, and their means are over the cations. The mean bond length averages each kind of bond's median. The formation energy is from the elements' crystals and molecules, whose runs had their own cutoff and k-meshes, with no correction. The electrons' responses are plain r²SCAN's. The spectrum is of independent electrons on a finer mesh, with the empty bands raised by HSE06's shift. Tauc's line is fitted where α is 30,000 to 200,000 per cm, and no gap is given where it ends well below the cells' lowest transitions. The index is at 633 nm, from ε∞ in a finite field, with that spectrum's dispersion.", "check_against_measurements": {"summary": "Against measurements on dense films and bulk glasses of oxides and oxynitrides, this method's mean error, and its root-mean-square error in a change, were: density 1% low and 5% (45 cases); Young's modulus 18% low and 21% (29 cases); index 1% high and 3% (34 cases); dielectric constant κ 3% low and 37% (76 cases); Tauc gap 13% low and 23% (31 cases, and 1 with no value). Over amorphous materials of all sorts, they were 1% high and 2% for 50 bond lengths, and 1% high and 13% for 53 coordination numbers. No formation energy or thermal conductivity was compared.", "properties": {"density": {"bar": "met", "least_change_taken_as_resolved": "12%"}, "Young's modulus": {"bar": "missed, with an error in a change of 21% (23% among films), against a bar of 11% and 64% for predicting no change", "least_change_taken_as_resolved": "26%"}, "refractive index": {"bar": "missed, with an error in a change of 4.1% among films, against a bar of 3.5% and 19% for predicting no change", "least_change_taken_as_resolved": "7%"}, "dielectric constant κ": {"bar": "missed, with an error in a change of 37% (45% among films), against a bar of 15% and 90% for predicting no change", "least_change_taken_as_resolved": "57%"}, "Tauc gap": {"bar": "missed, with an error in a change of 23%, against a bar of 9% and 39% for predicting no change", "least_change_taken_as_resolved": "26%"}, "mean bond length": {"bar": "missed, with an error in a change of 2.7% among films, against a bar of 2% and 22% for predicting no change", "least_change_taken_as_resolved": "4%"}, "mean coordination number": {"bar": "missed, with an error in a change of 13% (15% among films), against a bar of 10% and 69% for predicting no change", "least_change_taken_as_resolved": "17%"}}}, "known_limit": "In the comparison with measurements, five of nine films with much La or Zr had a calculated κ of 1.6 to 1.8 times the measured one, though two of LaLuO₃ had a third too little. So a rise in κ that comes from adding either may not be real.", "density_g_per_cm3": {"mean": 7.661, "standard_error": 0.048, "cells": 6}, "youngs_modulus_gpa": {"mean": 136.381, "standard_error": 8.529, "cells": 6}, "refractive_index": {"mean": 2.141, "standard_error": 0.01, "cells": 4}, "static_dielectric_constant": {"mean": 20.015, "standard_error": 0.589, "cells": 4}, "tauc_gap_ev": {"mean": 4.995, "standard_error": 0.036, "cells": 4}, "mean_coordination": {"mean": 6.378, "standard_error": 0.04, "cells": 6}, "mean_bond_length_angstrom": {"mean": 2.096, "standard_error": 0.002, "cells": 6}, "formation_energy_ev_per_atom": {"mean": -3.564, "standard_error": 0.005, "cells": 6}, "reuss_lower_bound_on_youngs_modulus_gpa": 110.349, "neighbours": {"Hf": {"O": {"number": 6.333, "median_distance_angstrom": 2.106}}, "O": {"Hf": {"number": 1.298, "median_distance_angstrom": 2.106}, "Ta": {"number": 0.527, "median_distance_angstrom": 1.978}, "Zr": {"number": 1.224, "median_distance_angstrom": 2.136}}, "Ta": {"O": {"number": 6.0, "median_distance_angstrom": 1.978}}, "Zr": {"O": {"number": 6.605, "median_distance_angstrom": 2.136}}}, "spectrum": {"note": "Near and below the gap it includes the defect states that so fast a quench leaves.", "photon_energy_ev": [4.0, 4.5, 5.0, 5.5, 6.0, 6.5, 7.0, 7.5, 8.0], "epsilon_2": [0.0, 0.0, 0.029, 0.422, 1.487, 3.065, 4.432, 5.214, 5.557]}, "notes_on_the_results": {"remarks": ["1 of the 6 melts showed Bragg peaks at first, and ended amorphous only when cooled again, faster.", "HSE06's highest filled and lowest empty levels at Γ, which may be a defect's, lie 4.74, 5.04, 5.11, 5.00 eV apart in the cells. It puts the six levels on each side of the gap 1.10 eV further apart, on average, than r²SCAN does.", "Tauc's line is fitted to the cells' mean r²SCAN spectrum of independent electrons, raised by that much, where α is 30,000 to 200,000 cm⁻¹. α first reaches 10,000 cm⁻¹ at 5.20 eV and 100,000 cm⁻¹ at 5.80 eV.", "The cells' own indices are 2.163, 2.148, 2.118, 2.135, and those cells' mean density is 7.682 g/cm³."]}, "run_times": ["melt and quench on the learned potential PET-MAD-S 1.6 (with VASP's single points, to correct its pressure), 6 runs (99 to 102 atoms): 4,532 to 11,235 s each on 4 vCPUs (AMD EPYC, Intel Xeon).", "r²SCAN+rVV10 relaxation in VASP, 6 runs (99 to 102 atoms): 273 to 504 s each on 16 vCPUs (AMD EPYC, Intel Xeon).", "r²SCAN response to a field in VASP, 4 runs (99 to 102 atoms): 836 to 2,728 s each on 16 vCPUs (AMD EPYC, Intel Xeon).", "r²SCAN+rVV10 force constants in VASP, 4 runs (99 to 102 atoms): 440 to 949 s each on 16 vCPUs (AMD EPYC, Intel Xeon).", "r²SCAN+rVV10 elastic constants in VASP, 6 runs (99 to 102 atoms): 639 to 2,697 s each on 16 vCPUs (AMD EPYC).", "HSE06 levels in VASP, 4 runs (99 to 102 atoms): 194 to 345 s each on 16 vCPUs (AMD EPYC, Intel Xeon).", "r²SCAN optical spectrum in VASP, 4 runs (99 to 102 atoms): 977 to 1,874 s each on 16 vCPUs (AMD EPYC)."]}